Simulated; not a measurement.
{"formula": "Pd3Pt6Ag", "space_group": "P-3m1", "property": "plasma frequency and Fermi velocity", "method": {"name": "r²SCAN", "program": "The DFT code and BoltzTraP2 26.3.1", "known_error": "In our tests on 28 metals, its plasma frequencies missed the measured ones by 13% in the median and were mostly too high, most of all in the magnets Fe and FeSn, at 1.7 and 2.6 times the measured."}, "notes": ["BoltzTraP2 interpolated the bands from 2740 irreducible k-points. The sums over the Fermi surface are at 300 K, without spin–orbit coupling. The plasma frequency is Drude's, unscreened. All electrons are taken to have one mean free path λ, which isn't calculated. Correlations that make electrons heavier are left out.", "These are the figures of the magnetic order that is given, and can change much with that order."], "caution": "The crystal's structure or ground state is in some doubt; see the notes after the results.", "structure": {"cell": {"a": 2.767, "c": 23.122}, "sites": [["Pd", "1a", 0, 0, 0], ["Pd", "2c", 0, 0, 0.2962], ["Pt", "2d", "1/3", "2/3", 0.098], ["Pt", "2d", "1/3", "2/3", 0.3962], ["Pt", "2d", "1/3", "2/3", 0.8021], ["Ag", "1b", 0, 0, 0.5]], "relaxed_in": "r²SCAN", "starting_structure": "a calculated one from the Alexandria database"}, "values": {"plasma_frequency_eV": 6.26, "rms_fermi_velocity_1e5_m_per_s": 3.93, "resistivity_times_mean_free_path_1e-16_ohm_m2": 6.13, "lowest_plasma_frequency_eV": 4.05, "highest_plasma_frequency_eV": 7.11, "resistivity_times_mean_free_path_along_best_axis_1e-16_ohm_m2": 4.74, "resistivity_times_mean_free_path_along_worst_axis_1e-16_ohm_m2": 14.7, "spin_polarisation_of_current_percent": 3}, "ground_state": {"method": "r²SCAN", "program": "dft", "energy_above_hull_meV_per_atom": 17, "magnetic_order": "ferromagnetic", "kind_of_order_is_decided_in_this_method": false}, "notes_on_the_results": {"notes": ["The plasma frequency is 7.11 eV in the ab plane and 4.05 along c, with a root mean square of 6.26.", "The resistivity times λ is 4.74 × 10⁻¹⁶ Ω m² in the ab plane and 14.7 along c, with a harmonic mean of 6.13.", "The mean plasma frequency is 4.50 eV for the majority spin and 4.35 eV for the minority spin, which add in squares. In these sums the two spins have 0.53 and 0.96 states per eV and atom, with root-mean-square velocities of 4.76 and 3.39 × 10⁵ m/s. With one relaxation time, the current's spin polarisation is 3%, in favour of the majority spin.", "The remaining notes are on the crystal's structure and ground state.", "The magnetic order is undecided, since the lowest states are too close to rank with confidence. DFT often gives a metal weak moments that the real one lacks, so this one's may not be real.", "The moments vanish in a run with spin–orbit coupling, so the magnetic order that is given may exist only without it."]}, "run_times": {"this_property": ["r²SCAN single point with band energies, 19 runs (10 atoms, 882 k-points, spin-polarised): from 30 s (bands at 147 k-points) to 2.2 min (bands at 320 k-points) on 16 vCPUs (Intel Xeon), summing to 23 min.", "BoltzTraP2, band interpolation and Boltzmann transport, 5 runs (10 atoms): from 38 s (46 bands, 66 irreducible k-points) to 1.7 min (47 bands, 2,740 irreducible k-points) on 4 vCPUs (Intel Xeon), summing to 4.6 min.", "Together these used 6.5 vCPU-hours."]}}